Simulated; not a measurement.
{"material": "A free film of zinc blende (F-43m) GaN with (110) faces, 5 layers of cations thick, at its crystal's own lattice, bare", "series": ["A free film of zinc blende (F-43m) GaN with (110) faces, at its crystal's own lattice, bare. What changes is the thickness.", "A free film of a compound in the phase zinc blende (F-43m) with (110) faces, 5 layers of cations thick, at its crystal's own lattice, bare. What changes is the compound."], "method": "Plane-wave PAW DFT in VASP 6.6.1, with static nuclei and a 600 eV cutoff, on a neutral periodic film of Ga5N5 with 14 Å of vacuum and a dipole correction. It was cut from the crystal's r²SCAN+rVV10 structure (indexed on a cell of 4.501, 4.501 and 4.501 Å at 90.0°, 90.0° and 90.0°), with a face of 3.183 × 4.501 Å at 90.0°. Energies are on a 5×2 k-mesh that is shifted off Γ. Levels are on a 6×4 one with Γ, which can miss a band's edge, and so are HSE06's energies, as differences from r²SCAN+rVV10's. One-shot HSE06 is HSE06's energy and levels on r²SCAN+rVV10's orbitals, without self-consistency. There is no vibrational energy, substrate or electrode. The learned potential PET-MAD, with an electrostatic term of ours, relaxed 134 arrangements of a face on 1 cut between the layers of cations, with the inside held, and then 10 whole films. With its steps, r²SCAN+rVV10 relaxed 1 structure. No larger cell was searched, and no other phase unless the film fell into it. Every atom was free, with no symmetry. The other functionals' values are single points on that structure and on its crystal's. By our own marks, a film keeps its phase if at most a twentieth of its middle layers' bonds break, as few are new, and as vectors they lie within 0.35 Å of the crystal's on average. A bond that moves by over 1.2 Å counts as broken.", "known_errors": ["r²SCAN+rVV10's bare surface energies, as means over Wulff shapes, against 17 measured on oxides, nearly all by calorimetry on powders: 28% off on average (our mark is 25%), and 7 are too large in size; the changes between them are 79% off (mark 50%), and 37 of 49 go the right way. This missed our marks. The measurements disagree too: monoclinic ZrO2 has 3.45 J/m² by its heat of solution (Radha et al., 2009), and 1.93 by that of adsorbing water (Drazin and Castro, 2015).", "r²SCAN+rVV10's shifts of the outer atoms, against 18 from diffraction on TiO2, Al2O3, MgO and ZnO: 64% off on average (our mark is 40%), and 12 are too large in size; 16 of 18 have the right sign. This missed our marks.", "The crystals' ionisation energies in HSE06, one-shot or self-consistent, against 9 from photoemission on oxides and GaN: 7% off on average (our mark is 10%), and 3 are too large in size; the changes between them are 71% off (mark 50%), and 24 of 27 go the right way. This missed our marks.", "A search with twice the effort, from another seed, found a lower form, by over 0.02 J/m², in 0 of 40 bare films that keep their phase. The largest gain was 0.00 J/m², or 0% of their mean surface energy.", "The records give the forms so found, but a film with no such start may have missed as much.", "In PBEsol, Quantum ESPRESSO's energies for each area differ from VASP's by 1.1% on average, in 82 of our bare films.", "On average over the 22 of our bare GaN films that had both, one-shot HSE06 differs from self-consistent HSE06 by 0.2% in the energy for each area, +0.15 eV (+2.4%) in the ionisation energy and -0.00 eV (-0.1%) in the gap."], "thickness_at_the_crystal's_density_nm": 0.8, "r²SCAN+rVV10_phase": "Of the 12 bonds that its middle has as cut, it has broken 0, and it has made 0 new. As vectors they lie 0.08 Å from the crystal's. The coordination there is 4.0. So it keeps its phase.", "energies": {"about": "The film's energy over that of its crystal, for the area of its two faces, so it's their mean.", "surface_energy_J_per_m2": {"r²SCAN+rVV10": 2.259, "r²SCAN": 2.035, "PBEsol": 1.944, "LDA": 2.131, "one-shot HSE06": 1.943, "HSE06": 1.937, "spread_as_percent_of_the_main_value": 14}, "the_compound's_usual_phase": "wurtzite (P6₃mc)", "the_film's_energy_over_that_phase's_crystal_meV_per_cation": {"r²SCAN+rVV10": 821.3, "r²SCAN": 741.5, "PBEsol": 707.1, "LDA": 773.6, "one-shot HSE06": 712.8, "HSE06": 710.9}, "its_own_crystal's_part_of_that_meV_per_cation": {"r²SCAN+rVV10": 13.6, "r²SCAN": 13.8, "PBEsol": 11.9, "LDA": 11.4, "one-shot HSE06": 17.9, "HSE06": 18.1}}, "r²SCAN+rVV10_stress": {"about": "The film's stress beyond its crystal's, as the mean of its two faces. It's positive where a face would shrink, and x is along the cell's first axis.", "surface_stress_N_per_m": {"xx": -0.95, "yy": 0.03, "xy": 0.01}}, "levels_eV": {"the_top's_vacuum_over_the_bottom's": {"r²SCAN+rVV10": 0.0, "r²SCAN": 0.0, "PBEsol": 0.0, "LDA": 0.0, "HSE06": 0.0}, "about_the_edges": "Against the vacuum beside each face. The film's own edges are its last filled and first empty levels, wherever in the film they lie. The crystal's edges are those of the bulk, placed by the mean potential at the middle layers' cations, so they leave out surface states and confinement.", "the_film's_own_edges": {"r²SCAN+rVV10": {"top": {"ionisation_energy": 5.97, "electron_affinity": 4.13}, "bottom": {"ionisation_energy": 5.97, "electron_affinity": 4.13}, "gap": 1.84}, "one-shot HSE06": {"top": {"ionisation_energy": 6.55, "electron_affinity": 3.84}, "bottom": {"ionisation_energy": 6.55, "electron_affinity": 3.84}, "gap": 2.72}, "HSE06": {"top": {"ionisation_energy": 6.42, "electron_affinity": 3.7}, "bottom": {"ionisation_energy": 6.42, "electron_affinity": 3.7}, "gap": 2.72}}, "the_crystal's_edges": {"r²SCAN+rVV10": {"top": {"ionisation_energy": 6.25, "electron_affinity": 4.15}, "bottom": {"ionisation_energy": 6.25, "electron_affinity": 4.15}, "gap": 2.1}, "one-shot HSE06": {"top": {"ionisation_energy": 6.8, "electron_affinity": 3.83}, "bottom": {"ionisation_energy": 6.8, "electron_affinity": 3.83}, "gap": 2.96}, "HSE06": {"top": {"ionisation_energy": 6.66, "electron_affinity": 3.66}, "bottom": {"ionisation_energy": 6.66, "electron_affinity": 3.66}, "gap": 3.0}}}, "r²SCAN+rVV10_structure": {"about": "Coordinations are Hoppe's effective ones, with their weighted bond lengths. An anion's charge is Bader's, with its hydrogens'. A face's anions are those down to 1.2 Å under its outer layer of cations.", "space_group_within_0.05_A": "Pmm2", "its_cut_leaves_two_like_faces": true, "the_crystal": {"coordination": 4.0, "bond_A": 1.949, "bader_charge_e": 1.61, "anions": ["1 N on 4 cations at 1.95 Å, -1.61 e"]}, "layers_of_cations_from_the_top": {"coordination": [2.9, 4.0, 4.0, 4.0, 2.9], "bond_A": [1.869, 1.949, 1.961, 1.949, 1.869], "bader_charge_e": [1.52, 1.6, 1.59, 1.6, 1.52]}, "spacings_between_them_A": [1.35, 1.633, 1.633, 1.35], "their_changes_from_the_crystal's_percent": [-15.2, 2.6, 2.6, -15.2], "each_face's_anions_and_any_foreign_ones_inside": {"top": ["1 N on 3 cations at 1.88 Å, -1.52 e"], "bottom": ["1 N on 3 cations at 1.88 Å, -1.52 e"]}, "cell_A": [[3.183, 0.0, 0.0], [0.0, 4.501, 0.0], [0.0, 0.0, 20.4]], "fractional_positions": {"N": "0.4983 0.7600 0.6574; 0.9985 0.2620 0.5786; 0.4985 0.7563 0.5000; 0.9985 0.2620 0.4214; 0.4984 0.7600 0.3426", "Ga": "0.9984 0.9610 0.6462; 0.4985 0.5077 0.5801; 0.9986 0.0074 0.5000; 0.4986 0.5077 0.4199; 0.9984 0.9611 0.3537"}}, "run_times": ["a crystal's r²SCAN+rVV10 relaxation in VASP, with steps from PET-MAD, 2 runs (2 to 4 atoms): 209 to 391 s each on 8 vCPUs (AMD EPYC).", "a search of the faces with the learned potential PET-MAD, 2 runs (10 atoms): 58 to 59 s each on 16 vCPUs (AMD EPYC, Intel Xeon).", "a film's r²SCAN+rVV10 relaxation in VASP, with steps from PET-MAD (10 atoms): 231 s on 8 vCPUs (Intel Xeon).", "a film's single points in VASP, in r²SCAN+rVV10, r²SCAN, PBEsol and the LDA, with Bader's charges by critic2 (10 atoms): 280 s on 8 vCPUs (Intel Xeon).", "a film's one-shot HSE06 single point in VASP, after one in r²SCAN+rVV10 (10 atoms): 250 s on 8 vCPUs (Intel Xeon).", "a film's HSE06 single point in VASP, after one in r²SCAN+rVV10 (10 atoms): 1,014 s on 16 vCPUs (AMD EPYC).", "a crystal's single points in VASP, in r²SCAN+rVV10, r²SCAN, PBEsol and the LDA, with Bader's charges by critic2, 3 runs (2 to 4 atoms): 138 to 286 s each on 8 vCPUs (AMD EPYC, Intel Xeon).", "a crystal's one-shot HSE06 single point in VASP, after one in r²SCAN+rVV10, 3 runs (2 to 4 atoms): 190 to 320 s each on 8 vCPUs (AMD EPYC, Intel Xeon).", "a crystal's HSE06 single point in VASP, after one in r²SCAN+rVV10, 2 runs (2 atoms): 1,002 to 2,590 s each on 16 vCPUs (AMD EPYC, Intel Xeon).", "a crystal's HSE06 single point in VASP, after one in r²SCAN+rVV10 (4 atoms): 1,666 s on 32 vCPUs (AMD EPYC)."]}